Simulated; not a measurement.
{"formula": "BaTa2O6", "space_group": "Pmma", "property": "surface energy and band edges", "of": {"face": "(1 0 0)", "termination": "half a plane of BaO, with O at 1.48 Å beneath it as cut"}, "method": {"name": "r²SCAN on a slab, with HSE06 for the band edges that are marked so", "program": "dft", "known_error": "In our tests on ten faces, ionisation energies were on average 0.4 eV off in HSE06 and 0.8 in r²SCAN, and up to 1.1 and 1.7 too low (MgO), and seven faces' affinities 0.3 and 0.4 eV off on average, and up to 0.9 and 1.2; the surface energy is untested."}, "notes": ["The cut leaves half of one plane on each side, and a face that ends in a whole plane can have very different values.", "The slab is bare and stoichiometric. A learned potential (PET-OMat) chose its cut and starting positions, from which r²SCAN relaxed it, with its middle held. A reconstruction may have been missed.", "The values leave out spin–orbit coupling.", "The remaining notes are on the crystal's structure and ground state.", "In a wide-gap oxide of Ti, V, Nb, Ta, Mo or W, the gap in r²SCAN is typically 0 to 15% below the measured edge of absorption, by our tests."], "caution": "Some of these results are doubtful; see the notes after them.", "structure": {"cell": {"a": 10.467, "b": 3.922, "c": 6.194}, "sites": [["Ba", "2e", 0.25, 0, 0.1848], ["Ta", "4j", 0.0759, 0.5, 0.7151], ["O", "2b", 0, 0.5, 0], ["O", "2f", 0.25, 0.5, 0.8377], ["O", "4i", 0.0815, 0, 0.7205], ["O", "4j", 0.1083, 0.5, 0.3975]], "relaxed_in": "r²SCAN", "starting_structure": "a calculated one from the Open Quantum Materials Database", "slab": {"atoms": 72, "thickness_A": 20.9, "surface_cell": {"a": 6.19, "b": 7.84, "gamma": 90.0}}}, "values": {"surface_energy_J_per_m2": 0.93, "ionisation_energy_eV": 5.68, "electron_affinity_eV": 2.61, "ionisation_energy_hse06_eV": 6.44, "electron_affinity_hse06_eV": 2.38, "gap_at_face_eV": 3.07, "tensile_surface_stress_averaged_over_directions_N_per_m": 1.0, "outer_atoms_move_out_from_slab_middle_A": {"Ba": -0.5, "O": 0.2}}, "ground_state": {"method": "r²SCAN", "program": "dft", "energy_above_hull_meV_per_atom": 24, "magnetic_order": "none"}, "notes_on_the_results": {"notes": ["The surface stress isn't converged with thickness: a thinner slab gives 1.6 N/m.", "The cut breaks 12.4 Ba–O (2.79 to 2.91 Å) and 4.1 Ta–O (1.97 Å) bonds per nm², besides 16.5 Ba–O (3.37 to 3.52 Å) contacts, for the two new faces together.", "The remaining notes are on the crystal's structure and ground state.", "The crystal lies 24 meV per atom above another structure of this formula, one built by analogy with a form of BaNb₂O₆, in space group Pbam."]}, "run_times": {"this_property": ["The learned potential PET-OMat, first guess at the structure, which DFT may not use (18 atoms): 9 s on 4 vCPUs (Intel Xeon).", "The learned potential PET-OMat, screening and relaxations of candidate slabs, 3 runs (at most 128 atoms): from 3.6 min (1 face) to 13 min (12 faces) on 16 vCPUs, summing to 21 min.", "r²SCAN relaxation in a fixed cell, 8 runs (cell with vacuum): from 24 s (36 atoms, 10 k-points, 7 steps) to 1.9 min (180 atoms, 3 k-points, 9 steps) on 16 vCPUs (AMD EPYC), summing to 6.9 min.", "r²SCAN single point, 12 runs: from 18 s (72 atoms, 4 k-points, cell with vacuum) to 4.1 min (90 atoms, 56 k-points, cell with vacuum) on 16 vCPUs, summing to 12 min.", "r²SCAN single point, 8 runs: from 16 s (18 atoms, 48 k-points) to 60 s (36 atoms, 12 k-points, cell with vacuum) on 4 vCPUs, summing to 3.7 min.", "r²SCAN single point with band energies, 4 runs (cell with vacuum): from 36 s (54 atoms, 12 k-points, bands at 21 k-points) to 3.2 min (180 atoms, 6 k-points, bands at 14 k-points) on 16 vCPUs (AMD EPYC), summing to 6.1 min.", "r²SCAN single point with band energies, 2 runs (18 atoms, 30 k-points, bands at 1 k-point): 8 s each on 4 vCPUs (AMD EPYC).", "HSE06 single point with band energies (18 atoms, 30 k-points, bands at 4 k-points): 19 s on 16 vCPUs (AMD EPYC).", "HSE06 single point, 4 runs (cell with vacuum): from 27 s (36 atoms, 4 k-points) to 2.0 min (108 atoms, 2 k-points) on 16 vCPUs (AMD EPYC), summing to 5.5 min.", "Together these used 14 vCPU-hours.", "These runs were for 5 cuts of its faces together."]}}